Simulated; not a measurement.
{"formula": "Ta2NbIn", "space_group": "P4/mmm", "property": "plasma frequency and Fermi velocity", "method": {"name": "r²SCAN", "program": "The DFT code and BoltzTraP2 26.3.1", "known_error": "In our tests on 28 metals, its plasma frequencies missed the measured ones by 13% in the median and were mostly too high, most of all in the magnets Fe and FeSn, at 1.7 and 2.6 times the measured."}, "notes": ["BoltzTraP2 interpolated the bands from 605 irreducible k-points. The sums over the Fermi surface are at 300 K, without spin–orbit coupling. The plasma frequency is Drude's, unscreened. All electrons are taken to have one mean free path λ, which isn't calculated. Correlations that make electrons heavier are left out."], "values": {"plasma_frequency_eV": 3.76, "rms_fermi_velocity_1e5_m_per_s": 4.59, "resistivity_times_mean_free_path_1e-16_ohm_m2": 17.1, "lowest_plasma_frequency_eV": 3.03, "highest_plasma_frequency_eV": 4.07, "resistivity_times_mean_free_path_along_best_axis_1e-16_ohm_m2": 14.6, "resistivity_times_mean_free_path_along_worst_axis_1e-16_ohm_m2": 26.0}, "structure": {"cell": {"a": 3.436, "c": 6.36}, "sites": [["Ta", "2g", 0, 0, 0.2283], ["Nb", "1c", 0.5, 0.5, 0], ["In", "1d", 0.5, 0.5, 0.5]], "relaxed_in": "r²SCAN", "starting_structure": "a calculated one from the Alexandria database"}, "ground_state": {"method": "r²SCAN", "program": "dft", "energy_above_hull_meV_per_atom": 44, "magnetic_order": "none"}, "notes_on_the_results": {"notes": ["The plasma frequency is 4.07 eV in the ab plane and 3.03 along c, with a root mean square of 3.76. On their own k-mesh, these sums have 0.48 states per eV and atom at the Fermi level.", "The resistivity times λ is 14.6 × 10⁻¹⁶ Ω m² in the ab plane and 26.0 along c, with a harmonic mean of 17.1."]}, "run_times": {"this_property": ["r²SCAN single point with band energies, 5 runs (4 atoms, 576 k-points): from 9 s (bands at 105 k-points) to 13 s (bands at 605 k-points) on 4 vCPUs, summing to 53 s.", "BoltzTraP2, band interpolation and Boltzmann transport, 3 runs (4 atoms, 4 bands): from 6 s (105 irreducible k-points) to 9 s (605 irreducible k-points) on 4 vCPUs (AMD EPYC), summing to 22 s.", "Together these used 5.0 vCPU-minutes."]}}